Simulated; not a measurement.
{"formula": "CaB2S4", "space_group": "Cc", "property": "effective masses", "method": {"name": "r²SCAN without spin–orbit coupling or phonons, as the bare bands' conductivity masses, averaged over each edge's carriers at 300 K", "program": "The DFT code and BoltzTraP2 26.3.1", "known_error": "In our tests against HSE06 with spin–orbit coupling, r²SCAN's mean masses were 8% off for the electrons of 12 semiconductors and 13% off for the holes of nine, which were mostly too light."}, "notes": ["A carrier's mass is the harmonic mean over directions.", "The distance to the next band is the least at one k-point, among the states within 0.1 eV of the edge.", "Coordinates of k are in the reciprocal axes of the conventional cell.", "The remaining notes are on the crystal's structure and ground state.", "The gap in r²SCAN is typically 20 to 30% too narrow, by our tests."], "structure": {"cell": {"a": 6.468, "b": 14.626, "c": 6.046, "beta": 111.16}, "sites": [["Ca", "4a", 0, 0.1563, 0], ["B", "4a", 0.0772, 0.4814, 0.8699], ["B", "4a", 0.3003, 0.1408, 0.5397], ["S", "4a", 0.0972, 0.229, 0.4672], ["S", "4a", 0.2668, 0.495, 0.6932], ["S", "4a", 0.3167, 0.0603, 0.7705], ["S", "4a", 0.4604, 0.1408, 0.3475]], "relaxed_in": "r²SCAN", "starting_structure": "a calculated one from the Open Quantum Materials Database"}, "values": {"electron_mass_mₑ": 1.2, "electron_masses_by_direction_mₑ": {"at 9° from [10−1]": 0.73, "at 13° from [101]": 1.6, "along b": 2.2}, "electron_density_of_states_mass_mₑ": 1.9, "effective_density_of_conduction_states_at_300_K_per_cm3": 6.7e+19, "conduction_bottom_at": "near k = (0.44, 0, −0.48)", "distance_to_the_next_conduction_band_eV": 0.33, "hole_mass_mₑ": 1.9, "hole_masses_by_direction_mₑ": {"along [101]": 1.1, "along b": 2.0, "at 3° from [10−1]": 4.5}, "hole_density_of_states_mass_mₑ": 2.2, "effective_density_of_valence_states_at_300_K_per_cm3": 8e+19, "valence_top_at": "zone-boundary point k = (0, 1, 0)", "distance_to_the_next_valence_band_eV": 0.25}, "ground_state": {"method": "r²SCAN", "program": "dft", "energy_above_hull_meV_per_atom": 50, "magnetic_order": "none"}, "notes_on_the_results": {"notes": ["The remaining notes are on the crystal's structure and ground state.", "Another structure of this formula, one built by analogy with a form of CaGa₂S₄, in space group Cccm, lies 50 meV per atom below the crystal."]}, "run_times": {"this_property": ["r²SCAN single point with band energies, 5 runs (14 atoms, 40 k-points): from 11 s (bands at 77 k-points) to 27 s (bands at 320 k-points) on 16 vCPUs, summing to 1.7 min.", "r²SCAN single point with band energies (14 atoms, 40 k-points, bands at 1 k-point): 7 s on 4 vCPUs (AMD EPYC).", "BoltzTraP2, band interpolation and Boltzmann transport (14 atoms, 5 bands, 586 irreducible k-points): 7 s on 4 vCPUs (AMD EPYC).", "Together these used 29 vCPU-minutes."]}}